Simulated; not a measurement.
{"property": "capture of carriers at a defect's level", "host": "wurtzite GaN", "formula": "GaN", "space_group": "P6_3mc", "defect": "As on a site of N next to P on a site of N", "symbol": "As_N–P_N", "level": "(+1/0)", "series": ["Capture at the levels of As_N–P_N in wurtzite GaN", "Capture at the (+1/0) level of As_N in wurtzite GaN, alone and with a neighbouring defect", "Capture at the (+1/0) level of P_N in wurtzite GaN, alone and with a neighbouring defect"], "method": "Every value is calculated by DFT, and not measured, in our plane-wave PAW DFT code. Each is under its method's name: the screened hybrid HSE06; DD-r²SCAN, which is r²SCAN with a share of 1/ε∞ = 0.184 of unscreened exact exchange; the middle-range hybrid HISS; or plain r²SCAN, whose gap is too narrow. The cell has 156 sites, on r²SCAN's lattice, with one mean-value k-point and smooth cutoffs centred on 480 eV (HSE06 and HISS) and 510 eV (DD-r²SCAN and r²SCAN). Each charge's start came from a search of many sites, shapes and spins in r²SCAN and HSE06, on an earlier build. HSE06 relaxed those starts. To find two states that a downhill path joins, one charge's structure is then given the other charge and relaxed. Each method relaxed both states at those spins, and followed each along the line through the minima, with closed shells kept unpolarised. Lower electronic states were searched for at both minima's structures, and not at the other points. The points take a looser SCF tolerance than the default, which moved a test's energy by under 0.2 meV. Where the carrier leaves its orbital on the defect, the difference of the two curves is extended as a straight line. Levels have Kumagai and Oba's correction (Phys. Rev. B 89, 195205), and count from that method's own band edges. The ions beyond the cell are added, as a second vibration that a point charge displaces, to the relaxation energies, Huang–Rhys factors, light, barriers and cross-sections. Cross-sections follow Alkauskas, Yan and Van de Walle (Phys. Rev. B 90, 075202), on each method's anharmonic curves. All take HSE06's electron–phonon coupling with the bands within 26 meV of the edge, uncorrected for the cell's charge, and a point charge's Sommerfeld factor at HSE06's harmonic mean mass. That analysis is by our own code. There is no spin–orbit coupling, dispersion term, vibrational entropy or narrowing of the gap by vibrations.", "lab_check": {"result": "This kind missed most of the marks that were set before it was compared with measurements. Only its levels passed. The figures are HSE06's, mostly for Si, Ge and GaN, and no gate oxide or silicon nitride was checked.", "levels": "Passed in HSE06 and DD-r²SCAN, and missed in the other two. 55 of 57 were found, and missed by 0.13 eV on average (10% of the gap), and by up to 0.67. DD-r²SCAN's missed by 0.13, HISS's by 0.18 and r²SCAN's by 0.28. Differences within a host missed by 0.14 eV, which is 90% of their mean size, though those over 0.2 eV had the right sign in 93% of pairs. The only three in oxides (Ga₂O₃ and ZnO) were all about 0.4 eV too shallow (34 to 71% of their depth). HSE06's gaps of GaN and AlN are 8% too narrow, and the other hybrids' 5 to 16% too wide. Oxides' gaps may be further off.", "relaxation_energies": "Missed. 20 were too large by 0.17 eV on average (53% of the measured mean), as an offset and not a factor, and the other hybrids' were larger still. In GaN about 0.07 eV of that comes from how the measured ones are defined. Changes within a host were good to 28%, and those over 0.1 eV had the right sign in 96% of pairs. Ten phonon energies were 37% too low, largely as they leave out the ions beyond the cell.", "light": "Missed. All 16 energies were too low, by 0.45 eV on average (17%; DD-r²SCAN's missed by 12% and HISS's by 11%) and by up to 1.3 in ZnO, though changes over 0.2 eV within a host all had the right sign. Ten widths in GaN were within 11% on average, but their order was unreliable.", "cross_sections": "Missed badly. 30 of 44 got a value. The 16 that release under three times their relaxation energy were off by a median factor of 10, and by up to 10⁵. The other 14 were off by a median factor of about 6,000, and by up to 10¹⁰ or more, nearly all too low, as were all 7 at attractive centres.", "barriers": "Missed. The cross-sections' own had a value for only 11, which missed by 0.02 eV on average, or as much as their size. Of the 16 classical barriers on the curves, 8 were under 0.1 eV, and the rest were 0.12 to 2.3 eV. So a high barrier or a small cross-section here doesn't show that the real capture is slow."}, "known_error": "A random sample, of 69 levels of 25 defects, was repeated in HSE06 in a cell about twice as large, at one k-point. In gaps over 2 eV the levels moved by 0.3% of the gap on average, the relaxation energies by 1.5% of their mean and the barriers by 5% of theirs. In narrower gaps those were 1.3%, 7% and 27%, the last mostly in a few cases. Cross-sections typically moved under twofold, but at worst by over 10⁵ (in Ge). By the later, fuller set of those repeats, about one in nine distances between the minima, and one in seven Huang–Rhys factors, moved by 10% or more. Searching 26 crossings in all coordinates changed their barriers by about 20% of their mean, and lowered 5 by over 0.1 eV. In a small cell, VASP's HSE06 repeated 172 sums of the two relaxation energies to 0.3% of their mean in the wider gaps, and to 0.5% in the narrower. In one more it ended in another electronic state, and was 55% higher. A barrier that rests on an extended curve is rough. Searching 61 defects again, with three times the random moves, found a lower state at 7 of their 183 stable charges (4%).", "definitions": "Q is the mass-weighted distance along the straight line from the higher charge's minimum (x = 0) to the lower's (x = 1). A charge's relaxation energy is its energy at the other's structure above its own minimum. Its phonon energy is from the cell's curvature along Q about that minimum, and its Huang–Rhys factor counts the phonons in its relaxation. A barrier on the curves is the least classical energy at which the two states meet, with the carrier at its band's edge. Tunnelling or a crossing off the line can make a real activation energy far lower, and a repulsive centre's field adds to it. Marcus's is (released − λ)²/4λ, for the mean relaxation energy λ, where the two are within twofold. A capture is inverted if it releases more than the final charge's relaxation energy. Light's energies are vertical ones, between the level and that band's edge. They're given where they lie in the gap and both charges keep the carrier on the defect, and don't show that it glows. A width is at half height, for a Gaussian. It takes one vibration along the line for all those in the cell, and so is narrower than they would give wherever soft and stiff ones both take part. A cross-section is for direct capture by many phonons alone, into one final structure, and is the coefficient over √(3kT/m), with the density-of-states mass. It leaves out capture through excited or hydrogen-like states, other vibrations, Auger capture and light, so a real one can be far larger. The carrier is taken to be in its band, though many oxides trap holes by themselves. A host's atom between the sites, with an empty site beside it, has sometimes just swung aside by about 1 Å, with its bonds whole. A small v is a vacancy.", "band_gap_eV": {"HSE06": 3.21, "DD-r²SCAN": 3.69, "HISS": 4.06, "r²SCAN": 2.36}, "level_above_valence_band_eV": {"HSE06": 1.05, "DD-r²SCAN": 1.23, "HISS": 1.29, "r²SCAN": 0.59}, "distance_between_the_minima_u½Å": {"HSE06": 2.55, "DD-r²SCAN": 2.46, "HISS": 2.49, "r²SCAN": 2.21}, "longest_move_of_an_atom_Å": {"HSE06": 0.16, "DD-r²SCAN": 0.15, "HISS": 0.15, "r²SCAN": 0.13}, "part_of_each_relaxation_energy_from_ions_beyond_the_cell_eV": 0.14, "states": [{"charge": 1, "net_spin_μB": 1, "structure_in_HSE06": "One As lies on a 4-fold site of N, with 4 Ga at 2.28 to 2.35 Å. One P lies on a 4-fold site of N, with 4 Ga at 2.23 to 2.28 Å. Those two atoms are 3.00 Å apart.", "relaxation_energy_eV": {"HSE06": 0.52, "DD-r²SCAN": 0.52, "HISS": 0.57, "r²SCAN": 0.42}, "phonon_energy_meV": {"HSE06": 22, "DD-r²SCAN": 23, "HISS": 24, "r²SCAN": 22}, "Huang_Rhys_factor": {"HSE06": 18.0, "DD-r²SCAN": 18.0, "HISS": 19.0, "r²SCAN": 14.0}}, {"charge": 0, "net_spin_μB": 0, "structure_in_HSE06": "One As lies on a 4-fold site of N, with 4 Ga at 2.25 to 2.27 Å. One P lies on a 4-fold site of N, with 4 Ga at 2.19 to 2.22 Å. Those two atoms are 3.29 Å apart.", "relaxation_energy_eV": {"HSE06": 0.63, "DD-r²SCAN": 0.63, "HISS": 0.68, "r²SCAN": 0.52}, "phonon_energy_meV": {"HSE06": 25, "DD-r²SCAN": 26, "HISS": 27, "r²SCAN": 26}, "Huang_Rhys_factor": {"HSE06": 21.0, "DD-r²SCAN": 20.0, "HISS": 21.0, "r²SCAN": 16.0}}], "electron_capture": {"reaction": "As_N–P_N(+1) + e⁻ → As_N–P_N(0)", "centre": "attractive", "energy_released_eV": {"HSE06": 2.17, "DD-r²SCAN": 2.46, "HISS": 2.77, "r²SCAN": 1.77}, "Marcus's_barrier_eV": {"HSE06": 1.11, "DD-r²SCAN": 1.54, "HISS": 1.84, "r²SCAN": 0.9}, "emitted_light_eV": {"HSE06": 1.54, "DD-r²SCAN": 1.83, "HISS": 2.09, "r²SCAN": 1.25}, "its_width_at_0_K_eV": {"HSE06": 0.38, "DD-r²SCAN": 0.39, "HISS": 0.4, "r²SCAN": 0.37}, "absorbed_light_that_frees_the_carrier_eV": {"HSE06": 2.69, "DD-r²SCAN": 2.98, "HISS": 3.34, "r²SCAN": 2.19}, "doubts_on_the_cross_section": "In HSE06 the capture releases over three times its relaxation energy, where one vibration gives far too little, and other routes usually take over. An attractive centre often captures much faster through its hydrogen-like states.", "direct_multiphonon_cross_section_at_300_K_cm²": {"HSE06": 4e-23, "DD-r²SCAN": "under 1e-24", "HISS": "under 1e-24", "r²SCAN": 2.7e-21}, "in_HSE06": {"coupling_eV_per_u½Å": 0.0036, "coupling_taken_at": "As_N–P_N(0)", "Sommerfeld_factor_at_300_K": 7.4, "coefficient_at_300_K_cm³_per_s": 1e-15, "cross_section_cm²": {"150 K": 1.4e-24, "450 K": 8e-22}, "its_activation_energy_near_300_K_eV": 0.17}}, "hole_capture": {"reaction": "As_N–P_N(0) + h⁺ → As_N–P_N(+1)", "centre": "neutral", "energy_released_eV": {"HSE06": 1.05, "DD-r²SCAN": 1.23, "HISS": 1.29, "r²SCAN": 0.59}, "barrier_rests_on_an_extended_curve_in": "DD-r²SCAN, HISS and r²SCAN", "barrier_on_the_curves_eV": {"r²SCAN": 0.02}, "Marcus's_barrier_eV": {"HSE06": 0.1, "DD-r²SCAN": 0.19, "HISS": 0.17, "r²SCAN": 0.01}, "emitted_light_eV": {"HSE06": 0.53, "DD-r²SCAN": 0.71, "HISS": 0.72, "r²SCAN": 0.17}, "its_width_at_0_K_eV": {"HSE06": 0.33, "DD-r²SCAN": 0.34, "HISS": 0.35}, "absorbed_light_that_frees_the_carrier_eV": {"HSE06": 1.67, "DD-r²SCAN": 1.86, "HISS": 1.97, "r²SCAN": 1.12}, "direct_multiphonon_cross_section_at_300_K_cm²": {"HSE06": 9.2e-16, "DD-r²SCAN": 6.4e-17, "HISS": 9e-17, "r²SCAN": 1.9e-14}, "its_range_among_the_hybrids_in_decades": 1.2, "in_HSE06": {"coupling_eV_per_u½Å": 0.038, "coupling_taken_at": "As_N–P_N(+1)", "Sommerfeld_factor_at_300_K": 1.0, "coefficient_at_300_K_cm³_per_s": 9.2e-09, "cross_section_cm²": {"150 K": 6.6e-16, "450 K": 1.4e-15}, "its_activation_energy_near_300_K_eV": 0.02}}, "agreement_between_methods": {"the_level_lies": {"in the gap's lower half": "HSE06, DD-r²SCAN, HISS and r²SCAN"}, "the_lower_barrier_on_the_curves_is": {"the hole's": "HSE06, DD-r²SCAN, HISS and r²SCAN"}, "the_electron's_capture_is": {"inverted": "HSE06, DD-r²SCAN, HISS and r²SCAN"}, "the_hole's_capture_is": {"inverted": "HSE06, DD-r²SCAN, HISS and r²SCAN"}, "range_of_λ_among_the_hybrids_as_percent_of_its_mean": 9}, "atoms_in_HSE06": {"orbital_that_takes_the_carrier": "By Löwdin's projections at x = 0.5 and one k-point, which can make like atoms differ, it has 29% on As1 (mostly p), 23% on P1 (mostly p), 6% on Ga1 (mostly p), 5% on N1 (mostly p) and 5% on Ga7 (mostly p), and 5% on the half of the atoms that is furthest from the defect.", "bonds_and_near_distances_that_change_most_Å_from_+1_to_0": ["As1–P1 3.00 → 3.29", "Ga7–As1 2.345 → 2.248", "Ga4–P1 2.281 → 2.191", "Ga1–As1 2.297 → 2.258", "Ga1–N3 1.871 → 1.910", "Ga1–N2 1.871 → 1.908", "N1–Ga8 1.950 → 1.915"], "columns": "atom | place at x = 0, in Å from the defect's middle | move to x = 1, in Å | moments at x = 0 and 1, in μB | Bader charges likewise", "nearest_atoms": ["As1 | -1.50 0.00 -0.01 | -0.14 0.03 0.03 | 0.28 0.00 | -0.85 -1.03", "P1 | 1.50 0.00 0.01 | 0.15 0.02 0.02 | 0.22 0.00 | -1.00 -1.12", "Ga1 | 0.04 1.36 1.00 | 0.00 -0.12 -0.09 | 0.07 0.00 | 1.33 1.30", "Ga2 | 1.56 -2.08 0.80 | 0.01 0.03 -0.01 | 0.01 0.00 | 1.54 1.52", "Ga3 | 1.57 0.04 -2.23 | 0.01 0.00 0.04 | 0.01 0.00 | 1.56 1.54", "Ga4 | 3.36 1.07 0.79 | 0.07 -0.01 0.00 | 0.06 0.00 | 1.53 1.51", "Ga5 | -1.59 -2.13 0.82 | -0.01 0.04 -0.02 | 0.01 0.00 | 1.52 1.50", "Ga6 | -1.59 0.04 -2.30 | -0.01 0.00 0.05 | 0.01 0.00 | 1.54 1.52", "Ga7 | -3.41 1.10 0.80 | -0.06 -0.02 -0.01 | 0.07 0.00 | 1.51 1.48", "N1 | -4.82 0.03 0.04 | -0.09 0.00 0.00 | 0.06 0.00 | -1.66 -1.68", "N2 | 0.01 2.97 0.05 | 0.01 -0.03 0.01 | 0.01 0.00 | -1.66 -1.67", "N3 | -0.01 1.01 2.84 | 0.00 -0.01 -0.03 | 0.01 0.00 | -1.67 -1.68", "Ga8 | -6.42 0.94 0.70 | -0.04 0.00 0.00 | 0.01 0.00 | 1.69 1.69"]}, "curves_in_HSE06": {"columns": "x | Q in u½Å | the cell's energy in eV above its own minimum, of As_N–P_N(+1) | of As_N–P_N(0). Brackets mark a point that the curve leaves out, as one charge's electrons are changing their state there or before it, and a dash one that wasn't obtained.", "points": ["-2.47 | -6.29 | 2.624 | (5.380)", "-1.85 | -4.71 | 1.416 | 3.863", "-1.23 | -3.14 | 0.610 | 2.393", "-0.61 | -1.55 | 0.144 | 1.243", "0.00 | 0.00 | 0.000 | 0.482", "0.25 | 0.64 | 0.024 | 0.272", "0.50 | 1.27 | 0.095 | 0.121", "0.75 | 1.91 | 0.212 | 0.030", "1.00 | 2.55 | 0.374 | 0.000", "1.54 | 3.91 | 0.872 | 0.142", "2.10 | 5.34 | (1.599) | 0.606", "2.66 | 6.77 | (2.502) | 1.410", "3.24 | 8.24 | – | 2.613"]}, "host_crystal": {"primitive_cell_Å": ["3.1839 0.0000 0.0000", "-1.5920 2.7574 0.0000", "0.0000 0.0000 5.1846"], "supercell_matrix": [[3, -1, 1], [-2, -3, 2], [1, -2, -2]], "nearest_image_Å": 12.6, "means_over_directions_in_r²SCAN": {"optical_permittivity": 5.43, "static_permittivity": 9.95, "mean_longitudinal_optical_phonon_meV": 91}, "masses_of_one_band_and_valley_in_HSE06": {"electron": {"density_of_states": 0.2, "harmonic_mean": 0.2}, "hole": {"density_of_states": 1.4, "harmonic_mean": 0.51}}}, "run_times": ["HSE06 relaxation and search for lower electronic states in our DFT code, 3 runs (156 atoms): 23 to 25 s each on one H100.", "HSE06 in our DFT code: both charges' relaxations, the points of both curves, and the searches for lower electronic states (156 atoms): 187 s on one H100.", "HSE06 relaxation of the perfect supercell, and band edges in the primitive cell, in our DFT code (156 atoms): 19 s on one H200.", "HSE06 electron–phonon couplings with the band edges in our DFT code (156 atoms): 128 s on one H100.", "DD-r²SCAN in our DFT code: both charges' relaxations, the points of both curves, and the searches for lower electronic states (156 atoms): 250 s on one H100.", "DD-r²SCAN relaxation of the perfect supercell, and band edges in the primitive cell, in our DFT code (156 atoms): 17 s on one H200.", "HISS in our DFT code: both charges' relaxations, the points of both curves, and the searches for lower electronic states (156 atoms): 261 s on one H100.", "HISS relaxation of the perfect supercell, and band edges in the primitive cell, in our DFT code (156 atoms): 28 s on one H200.", "r²SCAN in our DFT code: both charges' relaxations, the points of both curves, and the searches for lower electronic states (156 atoms): 892 s on 32 vCPUs (AMD EPYC 9755).", "r²SCAN relaxation of the perfect supercell, and band edges in the primitive cell, in our DFT code (156 atoms): 12 s on one H200."]}